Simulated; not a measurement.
{"formula": "Ti5ZnSb3", "space_group": "P6_3/mcm", "property": "Mössbauer parameters", "of": {"nucleus": "121Sb"}, "method": {"name": "r²SCAN", "program": "dft", "known_error": "In our tests its isomer shifts missed 16 measured ones by 0.5 mm/s on average, and its quadrupole couplings missed 83 measured ones of various elements, three of them Sb's, by 10% in the median."}, "notes": ["The parameters are for atoms at rest. Velocities are for the γ ray of 37.13 keV. The coupling is eQVzz, for the ground level's tabulated quadrupole moment Q of −543 mb (Stone, IAEA, INDC(NDS)-0833, 2021).", "The isomer shift is against InSb, from the density at the nucleus by a straight line that is fitted to the measured shifts of 16 sites. In our tests that line put InSb itself at +0.47 mm/s, and not at zero. How well it ranks similar crystals hasn't been tested.", "Spin–orbit coupling is left out, which can move the gradients at and beside Sb. In our tests it moved some heavy elements' by next to nothing, and Bi's in Bi₂Se₃ by over half."], "values": {"sites": {"Sb": {"isomer_shift_mm_per_s": 1.98, "quadrupole_coupling_mm_per_s": 3.0, "Vzz_1e21_V_per_m2": -6.84, "asymmetry": 0.7, "Vzz_axis": "at right angles to c"}}}, "structure": {"cell": {"a": 8.168, "c": 5.508}, "sites": [["Ti", "4d", "1/3", "2/3", 0], ["Ti", "6g", 0.2705, 0, 0.25], ["Zn", "2b", 0, 0, 0], ["Sb", "6g", 0.6162, 0, 0.25]], "relaxed_in": "r²SCAN", "starting_structure": "a guess, made by putting other elements into another crystal's structure, and relaxing or resizing it with learned potentials"}, "ground_state": {"method": "r²SCAN", "program": "dft", "energy_above_hull_meV_per_atom": 0, "magnetic_order": "none"}, "notes_on_the_results": {"notes": ["By Löwdin's projections, Sb's valence shell holds 1.54 s and 3.83 p electrons, of which the p orbital along the axis of Vzz holds 1.31 electrons, and the two across it 1.26 each on average. These counts move charge from anions to cations, so they compare only between sites with like neighbours, and to about 0.03 electron. In our tests an imbalance of under 0.2 electron followed the gradient poorly. In a few test crystals an s electron was worth about −19 mm/s of shift, and a p electron +1."]}, "run_times": {"this_property": ["r²SCAN single point with electric field gradients (18 atoms, 768 k-points): 11 s on 16 vCPUs (AMD EPYC).", "r²SCAN single point with electric field gradients (18 atoms, 324 k-points): 48 s on 4 vCPUs (Intel Xeon).", "r²SCAN single point (18 atoms, 324 k-points): 58 s on 4 vCPUs (Intel Xeon).", "Together these used 10 vCPU-minutes."]}}